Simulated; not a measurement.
{"formula": "BaIn2Sn2", "space_group": "I4/mmm", "property": "plasma frequency and Fermi velocity", "method": {"name": "r²SCAN", "program": "The DFT code and BoltzTraP2 26.3.1", "known_error": "In our tests on 28 metals, its plasma frequencies missed the measured ones by 13% in the median and were mostly too high, most of all in the magnets Fe and FeSn, at 1.7 and 2.6 times the measured."}, "notes": ["BoltzTraP2 interpolated the bands from 851 irreducible k-points. The sums over the Fermi surface are at 300 K, without spin–orbit coupling. The plasma frequency is Drude's, unscreened. All electrons are taken to have one mean free path λ, which isn't calculated. Correlations that make electrons heavier are left out.", "The remaining notes are on the crystal's structure and ground state.", "r²SCAN puts grey tin, the reference for Sn, about 0.1 eV per atom too far below white tin, the metal (against the real difference in Mehl et al., arXiv:2010.07168). So a metal's formation energy can be about 0.1 eV too high for each Sn atom, as our fit to measured intermetallics also finds, with a wide scatter. That changes its energy above the hull only where elemental Sn is a competing phase."], "structure": {"cell": {"a": 5.316, "c": 11.125}, "sites": [["Ba", "2a", 0, 0, 0], ["In", "4e", 0, 0, 0.3735], ["Sn", "4d", 0, 0.5, 0.25]], "relaxed_in": "r²SCAN", "starting_structure": "a calculated one from the Open Quantum Materials Database"}, "values": {"plasma_frequency_eV": 5.7, "rms_fermi_velocity_1e5_m_per_s": 11.0, "resistivity_times_mean_free_path_1e-16_ohm_m2": 18.0, "lowest_plasma_frequency_eV": 2.09, "highest_plasma_frequency_eV": 6.82, "resistivity_times_mean_free_path_along_best_axis_1e-16_ohm_m2": 12.9, "resistivity_times_mean_free_path_along_worst_axis_1e-16_ohm_m2": 83.5}, "ground_state": {"method": "r²SCAN", "program": "dft", "energy_above_hull_meV_per_atom": 16, "magnetic_order": "none"}, "notes_on_the_results": {"notes": ["The plasma frequency is 6.82 eV in the ab plane and 2.09 along c, with a root mean square of 5.70. On their own k-mesh, these sums have 0.32 states per eV and atom at the Fermi level.", "The resistivity times λ is 12.9 × 10⁻¹⁶ Ω m² in the ab plane and 83.5 along c, with a harmonic mean of 18.0."]}, "run_times": {"this_property": ["r²SCAN single point with band energies, 2 runs (5 atoms, 288 k-points): 11 s (bands at 50 k-points) and 17 s (bands at 153 k-points) on 4 vCPUs (AMD EPYC).", "r²SCAN single point with band energies, 5 runs (5 atoms, 288 k-points): from 6 s (bands at 301 k-points) to 12 s (bands at 851 k-points) on 16 vCPUs (AMD EPYC), summing to 44 s.", "BoltzTraP2, band interpolation and Boltzmann transport, 4 runs (5 atoms, 4 bands): from 8 s (50 irreducible k-points) to 13 s (851 irreducible k-points) on 4 vCPUs, summing to 43 s.", "Together these used 16 vCPU-minutes."]}}